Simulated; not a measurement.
{"film": "borophosphosilicate glass with three B and two P to 14 Si", "guest": "Sc", "method": "Plane-wave PAW DFT in our DFT code, at Γ, in fixed periodic cells with one added atom of the guest. Many starts were proposed by a learned potential, and r²SCAN found every structure here, with a cutoff of 330 eV, coarse grids and a held total spin. Energies are single points at those structures, with a free spin and the program's search for lower electronic states, in r²SCAN, r²SCAN+rVV10 and PBEsol at 570 eV, and in HSE06 and DD-PBE0 at 510 eV. (The cutoffs are smooth, and the program's warnings quote their upper ends, 10% higher.) Another method may prefer another site, spin or path than r²SCAN's. DD-PBE0 is PBE0 with 1/ε∞ of exact exchange, here 0.46. A full shell with a wide gap was tested for a magnetic state only in r²SCAN. There is no spin–orbit coupling, and no thermal or zero-point term. A cell's highest filled and lowest empty Kohn–Sham levels are given where they lie at the guest, shifted for its images, which can put them outside the gap.", "cells": "The film is modelled by 5 periodic cells, with no surface, which were chosen from 12 for a low energy and a wide gap. Each was built from chosen groups, with no dangling bond, by Wooten, Winer and Weaire's bond switching on our own rough springs, at a chosen 2.18 g/cm³, so its chemistry is assumed, and a deposited film has more defects. The learned potential PET-MAD-S 1.6 then relaxed each, with or without a brief anneal, and kept whichever of 40 or more local disturbances lowered it, and r²SCAN+rVV10 relaxed it to zero stress. This record uses 2 of them.", "check_against_measurements": "We found no measured energy of solution or charge level to check these against. Ten ions' bonds in silica, two silicate glasses and As₂Se₃ were a mean of 3.7% from those in X-ray absorption, and mostly too long, which missed our mark of 3%. The measured ions have compensating charges nearby, which these lack, and six are in a glass of another composition.", "known_errors": "Cells scatter by a median 0.14 eV, and in 10 trials another seed's first search moved the stablest energy by a mean of 0.15 eV (each about 6% of a typical one), and at worst by 0.65 eV. In cells four times as large, 9 energies at charge +1 moved by a mean of 0.02 eV (about 1%), 16 at +2 by 0.10 eV (2%), and 10 at higher charges by 0.25 eV (5%), and at worst by 0.53 eV. About a tenth of charged sites have a potential that is centred away from the guest, and can be further off. VASP's r²SCAN, at the same structures, differed from 21 energies of solution by a mean of 0.04 eV (1.5%). A search twice as hard found a site over 0.1 eV lower for 16 of 81 charges, and ended that much higher for 3. Real films have rarer and deeper sites, and other defects, than a few small cells do, and their density may differ.", "film_alone": {"atoms_in_a_cell": {"Si": 28, "B": 6, "P": 4, "O": 75}, "density_g_per_cm3": 2.26, "r²SCAN_permittivity_at_Γ_as_a_median_of_three_cells": {"static": 3.95, "optical": 2.19}, "gap_at_Γ_eV": {"r²SCAN": 5.89, "r²SCAN+rVV10": 5.76, "PBEsol": 5.25, "HSE06": 7.01, "DD-PBE0": 9.91}}, "definitions": "An energy of solution is that of moving one atom from its own crystal (hcp Sc, relaxed in each semilocal method on a dense mesh), or from the vacuum, to the lowest site found in a cell. Any electrons go to or from the middle of that method's gap. A real contact sets another Fermi level, and each eV higher adds the charge × 1 eV, so a negative energy needn't mean that the metal dissolves. A charge is the whole cell's, and needn't be the guest's oxidation state. Its images are corrected by Kumagai and Oba's scheme. Charges from 0 to +3 were tried. A learned potential relaxed over 100 starts in a cell, in its voids and its bonds, and at each charge r²SCAN relaxed the lowest few and some others. In cell 2 r²SCAN also started from low sites found there for Y. The guest replaces no atom, so a slow reaction with the film could end lower. A charge has values only if r²SCAN leaves no loose electron, hole or spin in the film in at least half of the cells, though the film's own bonds may take up or give a pair of electrons. A level under 0 or over the gap lies in a band. Two of the film's atoms count as bonded up to 0.33 Å over their covalent radii's sum, unless both are Si, Ge, B or P and they share two or more N, O or C neighbours. A bond is listed as broken or made only if their distance also changes by over 0.5 Å, and a metal's contacts with metals, Si or Ge aren't listed.", "stablest_charge_at_mid-gap": {"r²SCAN": "+1", "r²SCAN+rVV10": "+1", "PBEsol": "+1", "HSE06": "+1", "DD-PBE0": "+1"}, "its_mean_energy_of_solution_eV": {"from_its_crystal": {"r²SCAN": -2.69, "r²SCAN+rVV10": -2.87, "PBEsol": -2.55}, "from_the_free_atom": {"r²SCAN": -6.7, "r²SCAN+rVV10": -7.06, "PBEsol": -7.09, "HSE06": -6.43, "DD-PBE0": -6.49}}, "references'_moments_μB": {"the_free_atom": 1.0, "an_atom_of_its_crystal": {"r²SCAN": 0.7, "r²SCAN+rVV10": 0.7, "PBEsol": 0.0}}, "mean_charge_levels_over_the_valence_edge_eV": {"r²SCAN": {"+3/+1": 1.72, "+1/0": 3.45}, "r²SCAN+rVV10": {"+3/+1": 1.71, "+1/0": 3.45}, "PBEsol": {"+3/+1": 1.42, "+1/0": 3.46}, "HSE06": {"+3/+1": 2.59, "+1/0": 4.39}, "DD-PBE0": {"+3/+1": 4.5, "+1/0": 6.12}}, "methods_agree_on": {"the_stablest_charge": true, "the_sign_from_its_crystal": true, "the_sign_from_the_free_atom": true}, "by_charge": {"0": {"mean_from_its_crystal_eV": {"r²SCAN": -2.19, "r²SCAN+rVV10": -2.3, "PBEsol": -1.72}, "mean_from_the_free_atom_eV": {"r²SCAN": -6.2, "r²SCAN+rVV10": -6.49, "PBEsol": -6.26, "HSE06": -5.55, "DD-PBE0": -5.33}, "r²SCAN_lowest_sites": {"cell 1": {"from_its_crystal_eV": -2.15, "film's_bonds_changed": {"broken": {"P–O": 2}}, "neighbours_Å": "O 1.94, O 1.96, O 1.97, O 2.31, O 2.70, O 2.74", "guest's_Bader_charge_e": 2.11, "cell's_moment_μB": 1.0, "guest's_Hirshfeld_moment_μB": 0.05, "highest_filled_level": {"over_the_film's_valence_edge_eV": 3.74, "share_on_the_guest": 0.04}, "lowest_empty_level": {"over_the_film's_valence_edge_eV": 5.44, "share_on_the_guest": 0.18}, "atoms_within_3.6_Å_of_the_guest_xyz": "O 1.78 -0.34 0.70; O -0.55 -1.87 -0.21; O -0.81 0.33 1.77; O -0.36 2.26 -0.25; B -2.10 0.56 1.58; O -2.67 0.09 0.39; O 0.23 0.57 -2.67; O 2.00 -0.77 -2.12; Si 2.82 0.83 0.86; O 2.65 1.77 -0.48; B 1.60 0.33 -2.80; P -0.89 -3.02 0.81; O 0.11 -2.68 2.10"}, "cell 2": {"from_its_crystal_eV": -2.23, "film's_bonds_changed": {"broken": {"P–O": 2}}, "neighbours_Å": "O 1.94, O 1.94, O 2.05, O 2.14, O 2.40", "guest's_Bader_charge_e": 2.14, "cell's_moment_μB": 1.0, "guest's_Hirshfeld_moment_μB": 0.02, "highest_filled_level": {"over_the_film's_valence_edge_eV": 3.06, "share_on_the_guest": 0.02}, "lowest_empty_level": {"over_the_film's_valence_edge_eV": 4.98, "share_on_the_guest": 0.07}, "atoms_within_3.6_Å_of_the_guest_xyz": "O 1.18 1.53 0.14; O -1.23 0.60 -1.37; O 0.14 -0.75 1.90; O 1.76 -1.21 0.09; O -0.68 -2.25 -0.48; P 1.45 -1.60 1.81; Si -2.31 -0.20 -2.21; Si 2.34 -2.03 -1.18; Si 2.69 1.91 0.40; O 2.18 -1.11 -2.51"}}}, "+1": {"mean_from_its_crystal_eV": {"r²SCAN": -2.69, "r²SCAN+rVV10": -2.87, "PBEsol": -2.55}, "mean_from_the_free_atom_eV": {"r²SCAN": -6.7, "r²SCAN+rVV10": -7.06, "PBEsol": -7.09, "HSE06": -6.43, "DD-PBE0": -6.49}, "r²SCAN_lowest_sites": {"cell 1": {"from_its_crystal_eV": -2.78, "charge_correction_in_that_eV": 0.59, "film's_bonds_changed": {"broken": {"Si–O": 2, "B–O": 1, "P–O": 1}, "made": {"Si–O": 2, "B–O": 2}}, "neighbours_Å": "O 1.90, O 1.95, O 2.09, O 2.30, O 2.59", "guest's_Bader_charge_e": 2.16, "cell's_moment_μB": 0, "lowest_empty_level": {"over_the_film's_valence_edge_eV": 3.86, "share_on_the_guest": 0.79}, "atoms_within_3.6_Å_of_the_guest_xyz": "O -0.27 1.07 1.55; O 0.02 -1.82 0.71; O -1.21 0.84 -1.49; O 2.27 0.22 -0.23; O 1.01 2.27 -0.71; Si 2.47 1.89 -0.11; O -2.20 -1.99 -1.07; O 0.10 -2.23 -2.32; Si -1.06 2.42 1.90; P 0.09 -3.37 0.85; P -1.58 1.96 -2.42; Si 3.31 -1.05 -0.59"}, "cell 2": {"from_its_crystal_eV": -2.61, "charge_correction_in_that_eV": 0.5, "film's_bonds_changed": {"broken": {"P–O": 1}}, "neighbours_Å": "O 1.88, O 1.90, O 2.01, O 2.81", "guest's_Bader_charge_e": 2.11, "cell's_moment_μB": 0, "highest_filled_level": {"over_the_film's_valence_edge_eV": 0.4, "share_on_the_guest": 0.04}, "lowest_empty_level": {"over_the_film's_valence_edge_eV": 3.82, "share_on_the_guest": 0.77}, "atoms_within_3.6_Å_of_the_guest_xyz": "O -0.69 1.72 -0.33; O 1.64 0.27 -0.92; O -0.58 -1.29 -1.43; O -2.32 -1.02 1.23; P 0.14 -2.03 -2.54; O -0.73 0.56 3.15; Si 2.38 -0.11 -2.29; P -0.40 3.10 -1.11; O 0.73 -1.59 3.03; O 1.54 -1.49 -2.81; O 1.23 3.08 -1.28"}}}, "+2": {"mean_from_its_crystal_eV": {"r²SCAN": -0.92, "r²SCAN+rVV10": -1.14, "PBEsol": -0.47}, "mean_from_the_free_atom_eV": {"r²SCAN": -4.93, "r²SCAN+rVV10": -5.33, "PBEsol": -5.0, "HSE06": -5.13, "DD-PBE0": -5.92}, "r²SCAN_lowest_sites": {"cell 1": {"from_its_crystal_eV": -1.08, "charge_correction_in_that_eV": 1.68, "film's_bonds_changed": "none", "neighbours_Å": "O 2.07, O 2.08, O 2.45, O 2.50, O 2.65", "guest's_Bader_charge_e": 1.68, "cell's_moment_μB": 1.0, "guest's_Hirshfeld_moment_μB": 0.87, "highest_filled_level": {"over_the_film's_valence_edge_eV": 2.34, "share_on_the_guest": 0.85}, "lowest_empty_level": {"over_the_film's_valence_edge_eV": 3.74, "share_on_the_guest": 0.58}, "atoms_within_3.6_Å_of_the_guest_xyz": "O 0.18 -1.68 1.21; O -0.83 1.38 -1.31; O 0.09 -1.67 -1.79; O 2.34 0.89 0.10; O -2.14 -1.43 -0.64; O 2.49 -1.54 -0.99; Si -1.51 -1.74 -2.13; Si 3.32 -0.43 -0.18; O 0.10 1.86 2.83; P -0.04 -3.15 1.24; Si 1.62 -1.99 -2.26; P -1.35 2.48 -2.19"}, "cell 2": {"from_its_crystal_eV": -0.76, "charge_correction_in_that_eV": 1.73, "film's_bonds_changed": "none", "neighbours_Å": "O 2.11, O 2.12, O 2.26, O 2.65, O 2.88", "guest's_Bader_charge_e": 1.68, "cell's_moment_μB": 1.0, "guest's_Hirshfeld_moment_μB": 0.84, "highest_filled_level": {"over_the_film's_valence_edge_eV": 1.79, "share_on_the_guest": 0.81}, "lowest_empty_level": {"over_the_film's_valence_edge_eV": 3.23, "share_on_the_guest": 0.83}, "atoms_within_3.6_Å_of_the_guest_xyz": "O 0.24 1.96 -0.74; O -0.13 -0.88 -1.92; O -1.90 -1.01 0.69; O -0.31 0.65 2.55; O 1.17 -1.37 2.25; O 1.93 1.08 -2.24; P 0.99 2.30 -2.00; Si -3.11 0.17 0.79; O -2.59 1.38 1.70; Si 0.08 -0.77 3.31; P 0.50 -1.72 -3.00; Si -2.35 -2.58 0.32; O -3.41 0.61 -0.71; O -1.00 -3.43 0.22; Si -1.42 1.87 2.71"}}}, "+3": {"mean_from_its_crystal_eV": {"r²SCAN": -0.24, "r²SCAN+rVV10": -0.53, "PBEsol": -0.15}, "mean_from_the_free_atom_eV": {"r²SCAN": -4.25, "r²SCAN+rVV10": -4.73, "PBEsol": -4.68, "HSE06": -4.61, "DD-PBE0": -5.58}, "r²SCAN_lowest_sites": {"cell 1": {"from_its_crystal_eV": -0.32, "charge_correction_in_that_eV": 3.56, "film's_bonds_changed": {"broken": {"Si–O": 1}, "made": {"Si–O": 1}}, "neighbours_Å": "O 1.97, O 2.14, O 2.17, O 2.19, O 2.25, O 2.31", "guest's_Bader_charge_e": 2.21, "cell's_moment_μB": 0, "lowest_empty_level": {"over_the_film's_valence_edge_eV": 1.44, "share_on_the_guest": 0.83}, "atoms_within_3.6_Å_of_the_guest_xyz": "O -1.35 1.39 -0.38; O -0.33 -1.36 1.61; O 1.74 0.86 0.96; O -0.42 -1.82 -1.15; O 0.96 0.47 -1.99; O 1.78 -1.48 -0.07; Si 2.71 -0.53 0.92; Si 1.15 -2.33 -1.34; O -2.71 -1.52 0.13; Si -2.11 -1.87 -1.33; O 0.85 3.27 0.27; P -1.91 2.52 -1.22; O -2.35 -0.66 -2.36; Si 2.07 2.55 1.03; P -0.50 -2.80 2.05; P 1.93 -0.16 -2.95"}, "cell 2": {"from_its_crystal_eV": -0.16, "charge_correction_in_that_eV": 3.38, "film's_bonds_changed": {"broken": {"Si–O": 1}, "made": {"Si–O": 1}}, "neighbours_Å": "O 1.93, O 1.95, O 2.06, O 2.24, O 2.39", "guest's_Bader_charge_e": 2.13, "cell's_moment_μB": 0, "lowest_empty_level": {"over_the_film's_valence_edge_eV": 2.34, "share_on_the_guest": 0.77}, "atoms_within_3.6_Å_of_the_guest_xyz": "O -1.00 0.90 -1.38; O 1.18 -1.22 -0.94; O 1.27 1.60 0.21; O -2.05 0.48 0.78; O -0.61 -1.15 2.01; Si -2.15 1.57 -0.48; Si -1.87 -0.07 2.29; O -1.64 -2.63 0.28; P 2.32 2.00 -0.78; Si -0.91 -2.77 1.73; O -1.71 2.96 0.19; P 2.00 -2.06 -1.89; O 3.31 0.80 -0.87"}}}}, "run_times": ["the guest's starting places, by geometry alone, 2 runs: 8 to 15 s each on 4 vCPUs (AMD EPYC 9755).", "relaxations with a learned potential, and not DFT, 16 runs (114 atoms): 7 to 32 s each on one shared H100.", "relaxations at each charge, in r²SCAN at the searches' cutoff, in our DFT code, 2 runs (114 atoms): 192 to 194 s each on one H100.", "relaxations at each charge, in r²SCAN at the searches' cutoff, in our DFT code, 5 runs (114 atoms): 112 to 1,108 s each on 4 vCPUs (AMD EPYC 9755).", "single points in r²SCAN, then r²SCAN+rVV10, then PBEsol, with the search for lower states, in our DFT code, 10 runs (113 to 114 atoms): 68 to 546 s each on 8 vCPUs (AMD EPYC, AMD EPYC 9755, Intel Xeon).", "single points in HSE06, then DD-PBE0, with the search for lower states, in our DFT code, 2 runs (113 atoms): 15 to 17 s each on one H200.", "relaxations of the film with the guest taken out, in r²SCAN at the searches' cutoff, in our DFT code, 3 runs (113 atoms): 470 to 998 s each on 4 vCPUs (AMD EPYC 9755).", "single points in r²SCAN, with the search for lower states, in our DFT code, 2 runs (113 atoms): 75 to 168 s each on 8 vCPUs (AMD EPYC 9755).", "single points in HSE06, then DD-PBE0, with the search for lower states, in our DFT code, 8 runs (114 atoms): 18 to 66 s each on one H100.", "the free atom in r²SCAN, in our DFT code (1 atoms): 70 s on 8 vCPUs (AMD EPYC).", "the free atom in r²SCAN+rVV10, in our DFT code (1 atoms): 98 s on 8 vCPUs (AMD EPYC).", "the free atom in PBEsol, in our DFT code (1 atoms): 54 s on 8 vCPUs (AMD EPYC).", "the free atom in HSE06, in our DFT code (1 atoms): 101 s on 8 vCPUs (AMD EPYC).", "the free atom in DD-PBE0, in our DFT code (1 atoms): 229 s on 8 vCPUs (AMD EPYC 9755).", "the guest's own crystal, relaxed in r²SCAN, in our DFT code (2 atoms): 36 s on 8 vCPUs (AMD EPYC).", "the guest's own crystal, relaxed in r²SCAN+rVV10, in our DFT code (2 atoms): 35 s on 8 vCPUs (AMD EPYC).", "the guest's own crystal, relaxed in PBEsol, in our DFT code (2 atoms): 18 s on 8 vCPUs (AMD EPYC)."]}